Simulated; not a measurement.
{"formula": "K3Np2HfS6", "space_group": "C2/m", "property": "orbital make-up of the electronic states", "method": {"name": "r²SCAN+rVV10, with Löwdin's projections of the states", "program": "our DFT code", "known_error": "In our tests on 61 crystals, our DFT code and VASP agreed within 0.05 eV on a centre and 1 point on a share nine times in ten, but another choice of orbitals often changes a share by 10 to 60% of itself, and typically moves a centre by 0.1 eV, or by 0.3 for an early metal's d and 0.7 for a metal's p."}, "notes": ["Our DFT code projects the states on free atoms' orbitals, made orthogonal by Löwdin's method, and our own script averages over energy, so counts and shares are approximate.", "A shell's centre is the mean energy of the middle 80% of its filled states, over all its element's atoms, and its marks are the means around their 10% and 90% points. Its count includes its share of the bonds, so a formally empty shell has one too.", "Energies are from the Fermi level, and states are counted down to −12 eV, or −17 for K 3p, Np 6d, Hf 5d and S 3p. A shell may have gaps between its marks, so its centre is a mean and needn't be a level. Weight in a distant band can pull a mark far out, and the centre too.", "In reality the 5f states of Np are much changed by spin–orbit coupling and by correlation, which are left out, so their figures are only a rough guide.", "Densities of states are of both spins, and are converged to about 5%, except beside narrow peaks and in dips. Those at the Fermi level are averaged over about 0.1 eV, so beside a steep edge they take in its tail.", "The empty d shell of K isn't projected on, though those of Ca, Sr and Ba are. So the other atoms' figures take in part of that weight, and can read up to about a fifth higher than they would beside one of those three.", "The rest of the states lies in shells that aren't named, such as most elements' outer s, or in no orbital, as between the atoms. Most metals' empty p shells aren't projected on, so their neighbours' counts and shares take in part of that weight.", "The d shell of Np is wide enough to take in part of the neighbours' states, so its weight in the filled states and at the Fermi level can be too high.", "These states are calculated without spin–orbit coupling, which would split Hf 5d.", "The remaining notes are on the crystal's structure and ground state.", "A partly filled 5f shell has several states in r²SCAN, and a calculation can end in one that is up to 0.1 eV per atom above the lowest, with another gap and another ranking of the magnetic orders. In our tests, r²SCAN's volumes for metals with moments on uranium, plutonium or americium ran from 6% too small to 15% too large.", "The ground state's moments on neptunium are the spins alone, without the orbital moments that spin–orbit coupling brings. The real moments on neptunium, and their order, may be quite different, and in many such metals they vanish.", "r²SCAN+rVV10 can give a metal moments that are too large, or that the real one lacks, and can choose the wrong order."], "caution": "The crystal's structure or ground state is in some doubt; see the notes after the results.", "values": {"filled_shells": {"K 3p": {"electrons_per_atom": 6.0, "centre_eV": -15.5, "lower_mark_eV": -15.7, "upper_mark_eV": -15.1}, "Np 6d": {"electrons_per_atom": 2.1, "centre_eV": null, "lower_mark_eV": null, "upper_mark_eV": -1.3}, "Np 5f": {"electrons_per_atom": 4.1, "centre_eV": -1.55, "lower_mark_eV": -3.1, "upper_mark_eV": -1.2}, "Hf 5d": {"electrons_per_atom": 2.7, "centre_eV": null, "lower_mark_eV": null, "upper_mark_eV": -0.8}, "S 3p": {"electrons_per_atom": 4.8, "centre_eV": -4.39, "lower_mark_eV": -5.6, "upper_mark_eV": -3.4}}, "states_at_the_fermi_level_per_eV_per_atom": 0.34, "mean_states_per_eV_per_atom_in_ranges_from_the_fermi_level": {"−1.5 to 0 eV": 0.3, "−0.3 to 0 eV": 0.25, "0 to 0.3 eV": 0.38, "0 to 1.5 eV": 1.01}, "shares_at_the_fermi_level_percent": {"Np 6d": 38, "Hf 5d": 30, "S 3p": 11, "Np 5f": 8, "the rest": 13}, "states_at_the_fermi_level_per_eV_per_atom_of_its_element": {"Np 6d": 0.78, "Np 5f": 0.17, "Hf 5d": 1.22, "S 3p": 0.074}}, "structure": {"cell": {"a": 6.901, "b": 11.929, "c": 7.629, "beta": 107.55}, "sites": [["K", "2a", 0, 0, 0], ["K", "4g", 0, 0.329, 0], ["Np", "4h", 0, 0.1663, 0.5], ["Hf", "2d", 0, 0.5, 0.5], ["S", "4i", 0.259, 0, 0.7057], ["S", "8j", 0.2237, 0.3447, 0.7045]], "relaxed_in": "r²SCAN+rVV10", "starting_structure": "a calculated one from the Alexandria database"}, "ground_state": {"method": "r²SCAN+rVV10", "program": "our DFT code", "energy_above_hull_meV_per_atom": 29, "magnetic_order": "antiferromagnetic", "kind_of_order_is_decided_in_this_method": false}, "notes_on_the_results": {"notes": ["Part of Np 6d lies far down, among the s bands, which pull its lower mark down to −14.0 eV, and can pull its centre too, which comes out at −5.66 eV, so neither is given as a value.", "Part of Hf 5d lies far down, among the s bands, which pull its lower mark down to −11.6 eV, and can pull its centre too, which comes out at −4.93 eV, so neither is given as a value.", "Within 1.5 eV of the Fermi level the density of states, per eV and atom and averaged over about 0.1 eV, is highest (2.09) at +1.40 eV. Unaveraged, it is under 0.002, as in a gap or a very light band, from about −1.08 to −0.43 eV.", "The remaining notes are on the crystal's structure and ground state.", "The magnetic order is undecided, since the lowest states are too close to rank with confidence.", "The ground state's Fermi level lies about 0.4 eV above a gap of about 0.7 eV, with 2 electrons between them for every 24 atoms. DFT can miss strong correlation in the 5f bands of neptunium, so the real states at the Fermi level may be quite different."]}, "run_times": {"this_property": ["Our DFT code, r²SCAN+rVV10 single point with density of states (24 atoms, 90 k-points, 540-point k-mesh for the density of states, spin-polarised): 38 min on 16 vCPUs (Intel Xeon)."]}}